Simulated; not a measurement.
{"formula": "LiScP2O7", "space_group": "P2_1", "property": "infrared spectrum", "method": {"name": "r²SCAN, from the harmonic vibrations at Γ and the Born charges", "program": "dft", "known_error": "In our tests of r²SCAN on 200 measured infrared and Raman lines of 41 crystals, half of the frequencies were within 1.6% and nine in ten within 7%, soft ones worst, but no intensity was compared with a measurement."}, "notes": ["By symmetry, the optical modes are 32A + 31B, seen in both Raman and infrared spectra.", "Only a few kinds of bond are examined in naming a mode's motion, so it may also stretch others.", "The lines are at their harmonic, transverse frequencies. Stability away from Γ wasn't calculated. Intensities are areas, averaged over directions and for a mole of the formula as it's written. A relative one has the largest as 100. Brackets give the direction of the field that is absorbed. Only the main shares of the kinetic energy are given.", "The remaining notes are on the crystal's structure and ground state.", "The gap in r²SCAN is typically 20 to 30% too narrow, by our tests."], "structure": {"cell": {"a": 4.942, "b": 8.392, "c": 7.066, "beta": 109.56}, "sites": [["Li", "2a", 0.1831, 0, 0.1604], ["Sc", "2a", 0.2142, 0.3543, 0.2321], ["P", "2a", 0.2086, 0.0684, 0.5782], ["P", "2a", 0.4044, 0.676, 0.0325], ["O", "2a", 0.0523, 0.5301, 0.3657], ["O", "2a", 0.1377, 0.1522, 0.3765], ["O", "2a", 0.2025, 0.8185, 0.992], ["O", "2a", 0.2419, 0.5192, 0.0145], ["O", "2a", 0.3988, 0.1974, 0.7364], ["O", "2a", 0.3914, 0.9221, 0.5838], ["O", "2a", 0.3966, 0.1762, 0.0912]], "relaxed_in": "r²SCAN", "starting_structure": "a measured one from the Crystallography Open Database"}, "values": {"infrared_active_lines": 63, "strongest_line_cm-1": 1113, "its_intensity_km_per_mol": 1733, "total_intensity_km_per_mol": 9469, "highest_polar_longitudinal_frequency_cm-1": 1258, "lines": [{"frequency_cm-1": 90, "symmetry": "A (∥ b)", "relative_intensity": 0, "raman_active": true, "kinetic_energy": "O 62%, P 31%"}, {"frequency_cm-1": 107, "symmetry": "B (⊥ b)", "relative_intensity": 0, "raman_active": true, "kinetic_energy": "O 87%", "motion": "bends P₂O₇ groups"}, {"frequency_cm-1": 125, "symmetry": "A (∥ b)", "relative_intensity": 0, "raman_active": true, "kinetic_energy": "O 71%, P 20%"}, {"frequency_cm-1": 148, "symmetry": "B (⊥ b)", "relative_intensity": 0, "raman_active": true, "kinetic_energy": "O 78%, P 15%", "motion": "bends P₂O₇ groups"}, {"frequency_cm-1": 156, "symmetry": "A (∥ b)", "relative_intensity": 0, "raman_active": true, "kinetic_energy": "O 80%"}, {"frequency_cm-1": 157, "symmetry": "B (⊥ b)", "relative_intensity": 0, "raman_active": true, "kinetic_energy": "O 80%, P 15%"}, {"frequency_cm-1": 162, "symmetry": "A (∥ b)", "relative_intensity": 0, "raman_active": true, "kinetic_energy": "O 79%"}, {"frequency_cm-1": 181, "symmetry": "A (∥ b)", "relative_intensity": 0, "raman_active": true, "kinetic_energy": "O 70%, P 22%"}, {"frequency_cm-1": 185, "symmetry": "B (⊥ b)", "relative_intensity": 1, "raman_active": true, "kinetic_energy": "O 74%, P 17%", "motion": "turns P₂O₇ groups"}, {"frequency_cm-1": 190, "symmetry": "B (⊥ b)", "relative_intensity": 1, "raman_active": true, "kinetic_energy": "O 50%, Sc 25%"}, {"frequency_cm-1": 198, "symmetry": "A (∥ b)", "relative_intensity": 2, "raman_active": true, "kinetic_energy": "O 60%, Sc 27%"}, {"frequency_cm-1": 210, "symmetry": "B (⊥ b)", "relative_intensity": 2, "raman_active": true, "kinetic_energy": "O 68%, Li 17%"}, {"frequency_cm-1": 217, "symmetry": "A (∥ b)", "relative_intensity": 0, "raman_active": true, "kinetic_energy": "Sc 43%, O 29%, Li 21%"}, {"frequency_cm-1": 235, "symmetry": "A (∥ b)", "relative_intensity": 1, "raman_active": true, "kinetic_energy": "O 76%, Sc 20%"}, {"frequency_cm-1": 251, "symmetry": "B (⊥ b)", "relative_intensity": 17, "raman_active": true, "kinetic_energy": "Sc 34%, Li 33%, O 31%"}, {"frequency_cm-1": 258, "symmetry": "A (∥ b)", "relative_intensity": 0, "raman_active": true, "kinetic_energy": "O 51%, Li 31%, P 15%"}, {"frequency_cm-1": 267, "symmetry": "A (∥ b)", "relative_intensity": 0, "raman_active": true, "kinetic_energy": "O 55%, Sc 38%"}, {"frequency_cm-1": 278, "symmetry": "B (⊥ b)", "relative_intensity": 2, "raman_active": true, "kinetic_energy": "O 35%, Li 34%, Sc 25%"}, {"frequency_cm-1": 306, "symmetry": "B (⊥ b)", "relative_intensity": 2, "raman_active": true, "kinetic_energy": "O 75%", "motion": "bends P₂O₇ groups"}, {"frequency_cm-1": 308, "symmetry": "A (∥ b)", "relative_intensity": 2, "raman_active": true, "kinetic_energy": "O 44%, Li 35%"}, {"frequency_cm-1": 322, "symmetry": "A (∥ b)", "relative_intensity": 0, "raman_active": true, "kinetic_energy": "Li 75%, O 22%"}, {"frequency_cm-1": 327, "symmetry": "B (⊥ b)", "relative_intensity": 14, "raman_active": true, "kinetic_energy": "Sc 37%, O 35%, Li 23%"}, {"frequency_cm-1": 328, "symmetry": "A (∥ b)", "relative_intensity": 15, "raman_active": true, "kinetic_energy": "O 60%, Sc 28%", "motion": "bends P₂O₇ groups"}, {"frequency_cm-1": 332, "symmetry": "B (⊥ b)", "relative_intensity": 9, "raman_active": true, "kinetic_energy": "O 68%, Sc 16%"}, {"frequency_cm-1": 349, "symmetry": "B (⊥ b)", "relative_intensity": 32, "raman_active": true, "kinetic_energy": "Li 60%, O 27%"}, {"frequency_cm-1": 367, "symmetry": "A (∥ b)", "relative_intensity": 0, "raman_active": true, "kinetic_energy": "O 85%", "motion": "bends P₂O₇ groups"}, {"frequency_cm-1": 367, "symmetry": "B (⊥ b)", "relative_intensity": 8, "raman_active": true, "kinetic_energy": "O 80%", "motion": "bends P₂O₇ groups"}, {"frequency_cm-1": 379, "symmetry": "A (∥ b)", "relative_intensity": 26, "raman_active": true, "kinetic_energy": "O 61%, Sc 32%", "motion": "stretches Sc–O"}, {"frequency_cm-1": 380, "symmetry": "B (⊥ b)", "relative_intensity": 1, "raman_active": true, "kinetic_energy": "O 73%", "motion": "bends P₂O₇ groups"}, {"frequency_cm-1": 406, "symmetry": "B (⊥ b)", "relative_intensity": 2, "raman_active": true, "kinetic_energy": "O 74%, Sc 16%", "motion": "bends P₂O₇ groups"}, {"frequency_cm-1": 422, "symmetry": "B (⊥ b)", "relative_intensity": 2, "raman_active": true, "kinetic_energy": "O 76%, Li 19%", "motion": "bends P₂O₇ groups"}, {"frequency_cm-1": 423, "symmetry": "A (∥ b)", "relative_intensity": 0, "raman_active": true, "kinetic_energy": "O 85%", "motion": "bends P₂O₇ groups"}, {"frequency_cm-1": 435, "symmetry": "A (∥ b)", "relative_intensity": 2, "raman_active": true, "kinetic_energy": "O 89%", "motion": "bends P₂O₇ groups"}, {"frequency_cm-1": 455, "symmetry": "A (∥ b)", "relative_intensity": 10, "raman_active": true, "kinetic_energy": "Li 69%, O 25%"}, {"frequency_cm-1": 478, "symmetry": "B (⊥ b)", "relative_intensity": 0, "raman_active": true, "kinetic_energy": "Li 45%, O 33%"}, {"frequency_cm-1": 504, "symmetry": "B (⊥ b)", "relative_intensity": 1, "raman_active": true, "kinetic_energy": "O 82%, P 16%", "motion": "bends P₂O₇ groups"}, {"frequency_cm-1": 504, "symmetry": "A (∥ b)", "relative_intensity": 0, "raman_active": true, "kinetic_energy": "O 79%", "motion": "bends P₂O₇ groups"}, {"frequency_cm-1": 529, "symmetry": "B (⊥ b)", "relative_intensity": 5, "raman_active": true, "kinetic_energy": "O 69%, P 27%", "motion": "bends P₂O₇ groups"}, {"frequency_cm-1": 535, "symmetry": "A (∥ b)", "relative_intensity": 0, "raman_active": true, "kinetic_energy": "O 69%, P 24%", "motion": "bends P₂O₇ groups"}, {"frequency_cm-1": 540, "symmetry": "B (⊥ b)", "relative_intensity": 15, "raman_active": true, "kinetic_energy": "O 65%, P 26%", "motion": "bends P₂O₇ groups"}, {"frequency_cm-1": 547, "symmetry": "A (∥ b)", "relative_intensity": 0, "raman_active": true, "kinetic_energy": "O 61%, P 26%", "motion": "bends P₂O₇ groups"}, {"frequency_cm-1": 556, "symmetry": "A (∥ b)", "relative_intensity": 0, "raman_active": true, "kinetic_energy": "O 65%, P 29%", "motion": "bends P₂O₇ groups"}, {"frequency_cm-1": 569, "symmetry": "B (⊥ b)", "relative_intensity": 13, "raman_active": true, "kinetic_energy": "O 64%, P 28%", "motion": "bends P₂O₇ groups"}, {"frequency_cm-1": 583, "symmetry": "A (∥ b)", "relative_intensity": 3, "raman_active": true, "kinetic_energy": "O 64%, P 28%", "motion": "bends P₂O₇ groups"}, {"frequency_cm-1": 600, "symmetry": "B (⊥ b)", "relative_intensity": 16, "raman_active": true, "kinetic_energy": "O 67%, P 25%", "motion": "bends P₂O₇ groups"}, {"frequency_cm-1": 613, "symmetry": "A (∥ b)", "relative_intensity": 0, "raman_active": true, "kinetic_energy": "O 69%, P 25%", "motion": "bends P₂O₇ groups"}, {"frequency_cm-1": 626, "symmetry": "B (⊥ b)", "relative_intensity": 0, "raman_active": true, "kinetic_energy": "O 72%, P 19%", "motion": "bends P₂O₇ groups"}, {"frequency_cm-1": 749, "symmetry": "A (∥ b)", "relative_intensity": 6, "raman_active": true, "kinetic_energy": "P 53%, O 47%", "motion": "stretches P–O symmetrically"}, {"frequency_cm-1": 773, "symmetry": "B (⊥ b)", "relative_intensity": 1, "raman_active": true, "kinetic_energy": "O 49%, P 48%", "motion": "stretches P–O symmetrically"}, {"frequency_cm-1": 926, "symmetry": "B (⊥ b)", "relative_intensity": 64, "raman_active": true, "kinetic_energy": "O 79%, P 21%", "motion": "stretches P–O antisymmetrically"}, {"frequency_cm-1": 931, "symmetry": "A (∥ b)", "relative_intensity": 3, "raman_active": true, "kinetic_energy": "O 79%, P 21%", "motion": "stretches P–O"}, {"frequency_cm-1": 1023, "symmetry": "B (⊥ b)", "relative_intensity": 0, "raman_active": true, "kinetic_energy": "O 97%", "motion": "stretches P–O"}, {"frequency_cm-1": 1027, "symmetry": "A (∥ b)", "relative_intensity": 2, "raman_active": true, "kinetic_energy": "O 96%", "motion": "stretches P–O"}, {"frequency_cm-1": 1066, "symmetry": "A (∥ b)", "relative_intensity": 64, "raman_active": true, "kinetic_energy": "O 59%, P 41%", "motion": "stretches P–O antisymmetrically"}, {"frequency_cm-1": 1072, "symmetry": "B (⊥ b)", "relative_intensity": 16, "raman_active": true, "kinetic_energy": "O 77%, P 22%", "motion": "stretches P–O"}, {"frequency_cm-1": 1082, "symmetry": "A (∥ b)", "relative_intensity": 1, "raman_active": true, "kinetic_energy": "O 76%, P 24%", "motion": "stretches P–O"}, {"frequency_cm-1": 1086, "symmetry": "A (∥ b)", "relative_intensity": 23, "raman_active": true, "kinetic_energy": "O 59%, P 41%", "motion": "stretches P–O antisymmetrically"}, {"frequency_cm-1": 1089, "symmetry": "B (⊥ b)", "relative_intensity": 28, "raman_active": true, "kinetic_energy": "O 62%, P 37%", "motion": "stretches P–O antisymmetrically"}, {"frequency_cm-1": 1100, "symmetry": "A (∥ b)", "relative_intensity": 3, "raman_active": true, "kinetic_energy": "O 64%, P 36%", "motion": "stretches P–O antisymmetrically"}, {"frequency_cm-1": 1113, "symmetry": "B (⊥ b)", "relative_intensity": 100, "raman_active": true, "kinetic_energy": "O 58%, P 42%", "motion": "stretches P–O antisymmetrically"}, {"frequency_cm-1": 1122, "symmetry": "B (⊥ b)", "relative_intensity": 12, "raman_active": true, "kinetic_energy": "O 58%, P 42%", "motion": "stretches P–O antisymmetrically"}, {"frequency_cm-1": 1130, "symmetry": "A (∥ b)", "relative_intensity": 13, "raman_active": true, "kinetic_energy": "O 60%, P 39%", "motion": "stretches P–O antisymmetrically"}, {"frequency_cm-1": 1215, "symmetry": "B (⊥ b)", "relative_intensity": 6, "raman_active": true, "kinetic_energy": "O 59%, P 40%", "motion": "stretches P–O antisymmetrically"}]}, "ground_state": {"method": "r²SCAN", "program": "dft", "energy_above_hull_meV_per_atom": 0, "magnetic_order": "none"}, "notes_on_the_results": {"notes": ["The Born charges, as means over directions and each element's atoms, are 1.10 for Li, 3.92 for Sc, 3.76 for P and −1.79 for O. A line's dipole needn't follow from the mean Born charges, since their principal values run from 2.90 to 4.37 for P and from −3.43 to −0.96 for O."]}, "run_times": {"this_property": ["r²SCAN DFPT Γ-point phonons, permittivity and Born charges with their ground state (22 atoms, 40 k-points, further k-points of its own for the field's response): 60 s on 16 vCPUs (AMD EPYC)."]}}